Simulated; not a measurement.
{"fragment": "Ru(Me-amd)2(CO)2", "formula": "RuC10H18N4O2", "abbreviations": {"Me-amd": "N,N'-dimethylacetamidinate, C4H9N2"}, "face": "Ru(10-15)", "about": "Part of a network of reactions for the thermal atomic layer deposition of Ru on itself. The slab was cut from the crystal at rev-vdW-DF2's lattice (a = 2.711, c = 4.276 Å), and is 7.2 Å thick, with its lowest 50% of atoms held. It has narrow (0001) terraces, between steps of both close-packed sorts. In rev-vdW-DF2's tests of this slab with Cl, CO and an adatom, a finer k-mesh than the energies' moved an energy of adsorption by up to 0.01 eV (0.6%), a wider cell (where the site was the same) by 0.01 eV (0.6%), and more held layers by 0.13 eV (7.0%), where the percentages are of those energies' mean size.", "method": "Plane-wave PAW DFT. rev-vdW-DF2 made the structures and vibrations, from starts that learned potentials proposed, and r²SCAN+rVV10, optB88-vdW and RPBE are single points on those structures. optB88-vdW is close kin to rev-vdW-DF2, so their agreement shows little, and RPBE has no dispersion, so it binds large fragments too weakly. A star marks what is adsorbed. Each fragment is alone in its cell on a clean face, where a film that grows is crowded and rough. Energies are electronic, with no zero-point energy unless they say so. The slab is Ru100, with its lowest 50 atoms held, in a cell of 1.69 nm² by 25 Å, with a dipole correction. Its k-mesh is 2×2 shifted for structures and 2×2 shifted for energies, which are extrapolated from a Gaussian smearing of 0.2 eV. Each energy had a search for lower electronic states. rev-vdW-DF2's also tested for a magnet, and the other methods have spin only where it found one. Free molecules and solids were relaxed in rev-vdW-DF2 too, in cells and meshes of their own, and each method has one cutoff for them and the slab. Atoms count as bonded within 1.22 times the sum of their covalent radii plus 0.1 Å, and hollows of different stacking aren't told apart. Wavenumbers are with the slab held still, so by the reduced mass the stretch of a bond to one of its atoms is too low, by up to about half where that atom is much the lighter.", "search": "The learned potential PET-MAD relaxed 112 starts, which were made by bringing the free molecule down onto the face, and as that could put its centre on the slab, 48 more that were docked. It then tried 96 changes to the lowest. Another learned potential relaxed 144 more starts. DFT relaxed 4 of the proposed structures. Its metal stayed off the slab. ", "known_errors": ["Against 9 binding energies of H, O and small molecules on Ru, Rh and Ir, derived from measurements, the mean absolute error was 0.33 eV (29% of the mean size) in rev-vdW-DF2, 0.49 (43%) in r²SCAN+rVV10, 0.33 (29%) in optB88-vdW and 0.29 (25%) in RPBE. In rev-vdW-DF2, all of them were too strong. RPBE's error is mostly that of NH₃ and two alkanes, which it binds too weakly or not at all. In rev-vdW-DF2, 7 differences between them of over 0.2 eV (0.61 on average) were 25% off, and 100% had the right sign. So rev-vdW-DF2 missed our pass mark (0.2 eV and 25%, with differences under 50% off and 85% right in sign). Trends between faces are barely tested. No measured case had a halogen, a precursor or a large ligand, or was on Mo or a compound.", "In all 26 whole reactions that were checked against tabulated enthalpies (of metal halides, carbonyls and RuO₄), all four methods put the way from the gaseous precursor to the film too far uphill, by a mean 1.6 to 1.9 eV a molecule (47% to 57% of the mean size). Their spread doesn't show this error, and how it's shared among the steps is unknown.", "A random 75 early fragments were searched again, about three times as hard and from another seed. In rev-vdW-DF2 that found a state over 0.1 eV lower (3% of a mean formation energy) in 6 of them, by at most 0.8 eV. The larger ones among them had had about 50 to 65 starts on PET-MAD, where later ones have 112."], "first_starts_that_became_something_else_on_PET-MAD": {"Ru(Me-amd)2(CO)* + CO*": 1}, "adsorption_energy_eV": {"reaction": "Ru(Me-amd)2(CO)2(g) → Ru(Me-amd)2(CO)2*", "rev-vdW-DF2": -5.67, "r²SCAN+rVV10": -6.44, "optB88-vdW": -5.54, "RPBE": -1.88, "range": "4.56 eV, 93% of their mean size (0.90 eV without RPBE)", "signs": "agree"}, "formation_energy_eV": {"reaction": "Ru(solid) + 10 CH4(g) + 4 NH3(g) + 2 H2O(g) → Ru(Me-amd)2(CO)2* + 19 H2(g)", "rev-vdW-DF2": 7.48, "r²SCAN+rVV10": 8.48, "optB88-vdW": 7.14, "RPBE": 13.36, "range": "6.22 eV, 68% of their mean size (1.34 eV without RPBE)", "signs": "agree"}, "desorption": {"about": "Whole, by detailed balance with an ideal gas, assuming that every collision sticks with no barrier, on 15 sites a nm². It may react sooner. The adsorbate's atoms vibrate harmonically on a rigid slab, with imaginary modes and those under 50 cm⁻¹ raised to that, which understates the entropy of what is loosely bound.", "°C": [200, 300, 400], "rev-vdW-DF2_zero_point_change_on_adsorbing_eV": 0.01, "free_energy_of_adsorption_at_10_Pa_eV": {"rev-vdW-DF2": [-3.67, -3.24, -2.81], "r²SCAN+rVV10": [-4.44, -4.01, -3.58], "optB88-vdW": [-3.54, -3.11, -2.69], "RPBE": [0.12, 0.55, 0.97]}, "log10_rate_constant_per_s": {"rev-vdW-DF2": [-35.4, -24.9, -17.5], "r²SCAN+rVV10": [-43.6, -31.6, -23.3], "optB88-vdW": [-34.1, -23.8, -16.6], "RPBE": [4.9, 8.4, 10.8], "range": [48.5, 40.0, 34.1], "range_without_RPBE": [9.5, 7.8, 6.7]}}, "in_rev-vdW-DF2": {"bonded": "Ru to 2 Ru; N to 1 Ru (×3); C to 1 Ru (×3); N to 2 Ru; O to 1 Ru", "bonds_to_the_slab_Å": {"Ru1–Ru(s)": [2.96, 3.01], "N6–Ru(s)": [2.08], "C7–Ru(s)": [2.13], "N12–Ru(s)": [2.01], "N21–Ru(s)": [2.17], "C22–Ru(s)": [2.2], "N27–Ru(s)": [2.05, 2.2], "C32–Ru(s)": [2.03], "O33–Ru(s)": [2.22]}, "own_bonds_Å": {"Ru1–N6": 2.1, "C2–N6": 1.46, "N6–C7": 1.41, "C7–C8": 1.5, "Ru1–N12": 2.48, "C7–N12": 1.44, "N12–C13": 1.47, "Ru1–N21": 2.19, "C17–N21": 1.47, "N21–C22": 1.44, "C22–C23": 1.51, "C22–N27": 1.38, "N27–C28": 1.47, "Ru1–C32": 1.95, "C32–O33": 1.25, "Ru1–C34": 1.84, "C34–O35": 1.17}, "bader_charge_e": -1.19, "bader_charges_e": {"Ru1": 0.85, "C2": 0.32, "N6": -1.01, "C7": 0.57, "C8": 0.03, "N12": -0.99, "C13": 0.32, "C17": 0.28, "N21": -0.95, "C22": 0.63, "C23": 0.02, "N27": -1.05, "C28": 0.32, "C32": 0.49, "O33": -1.11, "C34": 0.89, "O35": -1.13}, "work_function_eV": {"clean": 4.87, "with_it": 4.12}, "d_band_centre_of_the_bonded_atoms_when_clean_eV": -1.4, "largest_move_of_a_slab_atom_Å": 0.14, "wavenumbers_cm-1": "57 65 74 96 100 109 111 120 129 138 147 158 174 179 203 208 216 218 230 242 247 257 272 295 306 316 341 355 358 381 404 416 431 442 453 465 481 492 504 521 531 550 581 622 644 735 738 884 917 994 1000 1003 1013 1061 1068 1071 1076 1081 1087 1089 1094 1124 1127 1192 1198 1284 1307 1352 1353 1372 1381 1384 1387 1394 1395 1407 1412 1416 1419 1424 1430 1434 1435 1437 1448 1460 1916 2759 2879 2901 2908 2909 2918 2920 2940 2963 2968 2989 3000 3001 3019 3032 3032 3035 3060", "poses_and_their_eV_above_it_on_the_structures_mesh": [["Ru to 2 Ru; N to 1 Ru (×3); C to 1 Ru (×3); N to 2 Ru; O to 1 Ru", 0.0], ["Ru to 2 Ru; N to 1 Ru (×4); C to 1 Ru (×2); O to 1 Ru", 0.16], ["Ru to 2 Ru; N to 1 Ru (×4); C to 1 Ru (×2); O to 1 Ru", 0.32]], "structure_Å": "Ru1 0.00 0.00 1.54; C2 -0.15 2.95 2.57; H3 0.35 3.94 2.60; H4 -0.33 2.62 3.60; H5 -1.11 3.06 2.06; N6 0.66 1.97 1.84; C7 2.04 1.81 2.08; C8 2.80 2.71 3.01; H9 2.53 3.76 2.84; H10 3.88 2.62 2.82; H11 2.61 2.46 4.07; N12 2.40 0.42 1.98; C13 3.12 -0.15 3.13; H14 3.31 -1.22 2.95; H15 4.09 0.34 3.28; H16 2.52 -0.05 4.06; C17 1.27 -2.67 1.76; H18 2.06 -2.06 1.31; H19 1.44 -3.72 1.42; H20 1.36 -2.64 2.86; N21 -0.05 -2.18 1.32; C22 -1.07 -3.07 1.79; C23 -0.81 -3.91 3.02; H24 -1.63 -4.62 3.18; H25 -0.72 -3.28 3.92; H26 0.11 -4.51 2.92; N27 -2.38 -2.75 1.50; C28 -3.47 -3.09 2.43; H29 -4.42 -2.74 1.99; H30 -3.56 -4.17 2.60; H31 -3.32 -2.58 3.39; C32 -1.86 0.42 1.15; O33 -2.93 0.71 1.74; C34 -0.36 -0.23 3.33; O35 -0.68 -0.42 4.44; Ru(s) -0.30 -1.86 -0.81; Ru(s) -1.63 0.61 -0.86; Ru(s) 1.65 2.45 0.08; Ru(s) 2.92 0.01 0.08; Ru(s) -1.62 -4.04 -0.11; Ru(s) -2.90 -1.67 -0.16; Ru(s) -4.16 0.77 -0.10"}, "doubts": ["Some of these results are doubtful; see the notes after them."], "notes_on_the_results": {"doubts": ["In DFT 1 of its 4 starts didn't stay whole, and the lowest of those became Ru(Me-amd)(CO)2* + Me-amd*, so this minimum may be a high and short-lived one, whose energy is no guide to how strongly the face binds it."]}, "run_times": ["a search for a fragment's poses with the learned potential PET-MAD (135 atoms): 2,408 s on 16 vCPUs (AMD EPYC).", "relaxations with a learned potential, and not DFT (135 atoms): 54 s on one shared H100.", "rev-vdW-DF2 relaxation of a slab, 5 runs (100 to 135 atoms): 60 to 1,964 s each on 16 vCPUs (AMD EPYC, Intel Xeon).", "rev-vdW-DF2 single point on a slab, with a search for lower electronic states, 3 runs (100 to 135 atoms): 44 to 1,831 s each on 16 vCPUs (AMD EPYC, Intel Xeon).", "r²SCAN+rVV10 single point on a slab, with a search for lower electronic states, 2 runs (100 to 135 atoms): 226 to 287 s each on 16 vCPUs (AMD EPYC).", "optB88-vdW single point on a slab, with a search for lower electronic states, 2 runs (100 to 135 atoms): 54 to 73 s each on 16 vCPUs (AMD EPYC).", "RPBE single point on a slab, with a search for lower electronic states, 2 runs (100 to 135 atoms): 59 to 188 s each on 16 vCPUs (Intel Xeon).", "rev-vdW-DF2 force constants of an adsorbate by finite differences in the DFT code, 6 runs (135 atoms): 1,344 to 3,731 s each on 16 vCPUs (AMD EPYC, Intel Xeon)."]}